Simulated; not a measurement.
{"material": "perovskite SrTiO₃ with 1 Al for Ti and 1 Nb for Ti in 4 formula units, in the lowest arrangement found, stress-free", "wanted": "its permittivity, soft modes and gap, as a capacitor's dielectric", "series": ["perovskite SrTiO₃ with n times 1 Al for Ti and 1 Nb for Ti, in the lowest arrangement found, stress-free: the share changes", "perovskite SrTiO₃ with 1 M for Ti and 1 Nb for Ti in 4 formula units, in the lowest arrangement found, stress-free: M changes", "perovskite SrTiO₃ with 1 Al for Ti and 1 M for Ti in 4 formula units, in the lowest arrangement found, stress-free: M changes", "perovskite SrTiO₃ with 1 Al for Ti in 4 formula units, made neutral, in the lowest arrangement found, stress-free: what makes it neutral changes"], "method": "Plane-wave PAW DFT in VASP 6.6.1 (a patched build, r10), at 0 K and without spin, in a neutral periodic cell, Sr₄Ti₂AlNbO₁₂. It has a cutoff of 600 eV, mostly the GW potentials, a correction for Pulay stress, and 16 k-points, moved a quarter of a step off Γ. The learned potential PET-MAD relaxed all 3 distinct arrangements of the added and missing atoms. It then searched for distortions from 40 shaken starts, and PBEsol relaxed its lowest 3 minima and went on from the lowest. As the cell repeats, its added Nb and Al atoms form endless rows of sites under 4 Å apart. Each functional relaxed the atoms and the lattice itself, and went on downhill wherever a vibration at Γ was unstable, alone or with a strain, whose stiffness was taken from the learned potential. So only distortions with this cell's period were tried. Force constants are by central differences: along all 57 directions in PBEsol, and along the soft and polar ones (12 in r²SCAN+rVV10 and 12 in the LDA) in the others, with PBEsol's between the rest. Optical permittivities and Born charges are by perturbation theory, which VASP doesn't have for meta-GGAs. So each permittivity that is labelled r²SCAN+rVV10 has that functional's structure and forces, but PBEsol's optical part and Born charges on that structure. For fields of 1 MV/cm, the atoms are relaxed at fixed strain under the field's forces on their zero-field Born charges, with the symmetry that the field leaves. Gaps are on a finer mesh through Γ. A hybrid's is for the r²SCAN+rVV10 structure, as PBEsol's gap there plus the hybrid's change from it on a coarse mesh. The dielectric-dependent hybrid is PBE0 with its share of exact exchange set to 1 over PBEsol's mean optical permittivity there.", "definitions": "Permittivities are relative and at fixed strain, for one domain with classical ions at 0 K, and have no part from moving walls, hopping defects or carriers. a, b and c are the conventional axes of the ideal perovskite structure, as this cell deforms them. Where it shears them, values along a, b and c are along the three perpendicular directions that lie nearest to them. A mean is a third of the trace. A numerical range is for every force constant being 0.1 eV/Å² stiffer or softer, and a permittivity is given as over a value where a direction that carries a dipole is too flat to resolve. The permittivity between two fields is the change in electric displacement over the change in field, each applied to the relaxed cell. An axis's soft mode is the lowest transverse vibration that gives at least a tenth of the ions' permittivity along it, or else the one that gives most. Where several give about a tenth, a slight change in the forces can change which that is. A negative frequency is an imaginary one. A polar distortion is one that allows a polarisation which the ions on their ideal sites wouldn't, and may be only a dopant's off-centring. Shifts are from the nearest ideal sites, less the anions' mean shift. Their polarisation has no part from the electrons, and includes that of the atoms that move around a dopant or vacancy, which isn't ferroelectricity. Space groups hold within 0.012 Å, and coordinations are Hoppe's effective ones. A cell's framework is the bonds of the cations on Ti's sites, up to 1.3 times each one's mean length. The cell counts as its phase while it keeps most of the ideal framework's bonds, gains few others, and keeps roughly its shape, so it may be tilted, distorted, or rebuilt around a dopant.", "known_errors": ["Against measurements, where the first method is judged by marks that were set beforehand. In these checks alone, a cell with any polar distortion counts as having a 1/ε of 0, since none of the measured crystals is ferroelectric.", "1/ε of titanates and KTaO₃ at room temperature, in r²SCAN+rVV10, PBEsol and the LDA: 5 values are off by a mean 46%, 61% and 32%, or with signs −43%, −61% and −12% (mark 20%). That misses. Scored again afterwards, with each polar cell's own permittivity: 5 values are off by a mean 36%, 42% and 32%, or with signs −33%, −41% and −12%.", "1/ε of rutile, titanates and BaZrO₃ under 50 K, in r²SCAN+rVV10, PBEsol and the LDA: 6 values are off by a mean 32%, 49% and 31%, or with signs −27%, −49% and −2.7% (mark 20%). That misses.", "1/ε between undoped oxides or their axes, in r²SCAN+rVV10, PBEsol and the LDA: 20 changes are off by 23%, 24% and 26% of their mean size (mark 50%); the sign is right in 20, 20 and 20 of 20 (mark 80%). That passes. Scored again afterwards, with each polar cell's own permittivity: 20 changes are off by 24%, 26% and 26% of their mean size; the sign is right in 20, 19 and 20 of 20.", "1/ε with doping or alloying, in rutile, perovskites and MgO, where Al in rutile has only a sign, in r²SCAN+rVV10, PBEsol and the LDA: 7 changes are off by 132%, 122% and 136% of their mean size (mark 50%); the sign is right in 8, 5 and 7 of 10 (mark 80%). That misses. Scored again afterwards, with each polar cell's own permittivity: 7 changes are off by 62%, 72% and 63% of their mean size; the sign is right in 8, 6 and 7 of 10.", "Whether a crystal, alloy or strained film is ferroelectric when cold, in r²SCAN+rVV10, PBEsol and the LDA: it's right in 17, 15 and 17 of 19 (mark 80%). That passes.", "SrTiO₃'s permittivity between ±1 MV/cm at room temperature, from a fit that is probably extrapolated, and which of two directions in rutile a field lowers more, in r²SCAN+rVV10, PBEsol and the LDA: 1 value is off by 39%, 54% and 17%, or with signs 39%, 54% and 17% (mark 30%); the sign is right in 1, 1 and 1 of 1 (mark 100%). That misses.", "Undoped oxides' soft modes at room temperature, in r²SCAN+rVV10, PBEsol and the LDA: 11 values are off by a mean 17%, 27% and 15%, or with signs −14%, −27% and −9% (mark 15%). That misses.", "Undoped oxides' lattice constants at room temperature, in r²SCAN+rVV10, PBEsol and the LDA: 12 values are off by a mean 0.2%, 0.3% and 1.2%, or with signs −0.2%, −0.3% and −1.2% (mark 0.5%). That passes.", "Undoped oxides' optical permittivity, which for the first method is PBEsol's on its structure, in r²SCAN+rVV10, PBEsol and the LDA: 7 values are off by a mean 15%, 16% and 15%, or with signs 15%, 16% and 15% (mark 10%). That misses.", "Undoped oxides' gaps, mostly optical ones, in HSE06, the dielectric-dependent hybrid, r²SCAN+rVV10, PBEsol and the LDA: 18 values are off by a mean 8%, 6%, 29%, 42% and 40%, or with signs −2.6%, 3.0%, −29%, −42% and −40% (mark 10%); 11 changes are off by 38%, 20%, 38%, 48% and 43% of their mean size (mark 50%); the sign is right in 10, 11, 10, 9 and 10 of 11 (mark 80%). That passes.", "Undoped SrTiO₃ is slightly ferroelectric here in r²SCAN+rVV10 and PBEsol, but not in the LDA, so a change that undoes this can raise its permittivity. The real crystal isn't polar even when cold, because of its ions' quantum motion, which is left out here.", "A ferroelectric cell's permittivity is that of one frozen domain. So a dopant or strain that makes it more polar can lower it here, and yet raise it at room temperature, by bringing the Curie point nearer. No such permittivity has a check against measurements.", "A finer k-mesh moved a soft mode's force constant by up to 0.1 eV/Å² in rutile, anatase and SrTiO₃, which is about 3% of a permittivity of 100, and 30% of one of 1,000. Equivalent axes can differ by as much. Four cases were repeated whole on finer meshes, which moved their gaps by under 1%.", "In the first 63 repeats in Quantum ESPRESSO, with other potentials, PBEsol's 1/ε differed by a median 3%. Soft crystals differed more: KTaO₃'s permittivity was about 330 here and 2,500 there, and BaO's 109 and 75.", "A doped cell is one arrangement, and not an average over them. So the arrangement, and the cell's shape, can decide the sign of a change, and of a trend with the share.", "The learned potential slightly favours polar forms. Of the first 135 cells that were searched again from another seed, two ended lower, by 1 and 4 meV per formula unit. "], "doubts": ["Some of these results are doubtful; see the notes after them."], "static_permittivity_along_a_b_c": {"r²SCAN+rVV10": [119, 119, 164], "PBEsol": [146, 146, 212], "LDA": [84.5, 84.5, 93.3]}, "mean_static_permittivity": {"r²SCAN+rVV10": 134, "PBEsol": 168, "LDA": 87.4}, "optical_permittivity_along_a_b_c": {"PBEsol on the r²SCAN+rVV10 structure": [5.48, 5.48, 5.57], "PBEsol": [5.48, 5.48, 5.56], "LDA": [5.47, 5.47, 5.56]}, "along c (the most polarisable axis in PBEsol)": {"static_permittivity's_numerical_range": {"r²SCAN+rVV10": [151, 180], "PBEsol": [190, 240], "LDA": [89.3, 97.8]}, "permittivity_between_fields_of_±1_MV_per_cm": {"r²SCAN+rVV10": 99.5, "PBEsol": 107, "LDA": 78.9}, "polarisation_gained_in_each_field_uC_per_cm2": {"r²SCAN+rVV10": [8.72, 8.72], "PBEsol": [9.41, 9.41], "LDA": [6.9, 6.9]}, "energy_stored_in_each_field_J_per_cm3": {"r²SCAN+rVV10": [3.51, 3.51], "PBEsol": [3.54, 3.54], "LDA": [3.16, 3.16]}}, "soft_mode_along_a_b_c_per_cm": {"r²SCAN+rVV10": [97, 97, 89], "PBEsol": [88, 88, 77], "LDA": [103, 103, 117]}, "its_share_of_the_ions'_permittivity": {"r²SCAN+rVV10": [0.58, 0.58, 0.89], "PBEsol": [0.69, 0.69, 0.92], "LDA": [0.25, 0.25, 0.8]}, "the_cell's_lowest_and_highest_optical_vibration_per_cm": {"PBEsol": [77, 834]}, "gap_eV": {"r²SCAN+rVV10": 1.9, "PBEsol": 1.58, "LDA": 1.61, "HSE06": 2.96, "dielectric-dependent hybrid": 3.1}, "dielectric-dependent_hybrid's_share_of_exact_exchange": 0.181, "space_group": {"r²SCAN+rVV10": "P4/m", "PBEsol": "P4/m", "LDA": "P4/m"}, "a_b_c_A": {"r²SCAN+rVV10": [3.874, 3.874, 3.917], "PBEsol": [3.869, 3.869, 3.915], "LDA": [3.831, 3.831, 3.884]}, "angles_deg": {"r²SCAN+rVV10": [90.0, 90.0, 90.0], "PBEsol": [90.0, 90.0, 90.0], "LDA": [90.0, 90.0, 90.0]}, "volume_per_formula_unit_A3": {"r²SCAN+rVV10": 58.79, "PBEsol": 58.6, "LDA": 57.02}, "mean_polar_shift_of_Ti_along_a_b_c_A": {"r²SCAN+rVV10": [0.0, 0.0, 0.0], "PBEsol": [0.0, 0.0, 0.0], "LDA": [0.0, 0.0, 0.0]}, "mean_angle_at_the_anions_that_join_octahedra_deg": {"r²SCAN+rVV10": 172.6, "PBEsol": 172.0, "LDA": 171.4}, "what_explains_them_in_r²SCAN+rVV10": {"by_element": {"Sr": {"mean_bond_A": 2.702, "shortest_bond_A": 2.63, "coordination": 10.9, "largest_shift_A": 0.15, "mean_PBEsol_born_charge_along_a_b_c_e": [2.53, 2.53, 2.63]}, "Nb": {"mean_bond_A": 1.978, "shortest_bond_A": 1.977, "coordination": 6.0, "largest_shift_A": 0.0, "mean_PBEsol_born_charge_along_a_b_c_e": [8.29, 8.29, 6.24]}, "Al": {"mean_bond_A": 1.925, "shortest_bond_A": 1.918, "coordination": 6.0, "largest_shift_A": 0.0, "mean_PBEsol_born_charge_along_a_b_c_e": [4.02, 4.02, 4.06]}, "Ti": {"mean_bond_A": 1.957, "shortest_bond_A": 1.934, "coordination": 6.0, "largest_shift_A": 0.0, "mean_PBEsol_born_charge_along_a_b_c_e": [6.32, 6.32, 7.24]}, "O": {"largest_shift_A": 0.35, "mean_PBEsol_born_charge_along_a_b_c_e": [-2.92, -2.92, -2.94]}}, "framework's_bonds": {"ideal": 24, "lost": 0, "new": 0}, "valence_edge": {"over_the_mean_potential_at_the_oxygen_cores_eV": 122.46, "elements'_shares": {"O": 0.97}}, "conduction_edge": {"over_the_mean_potential_at_the_oxygen_cores_eV": 124.36, "elements'_shares": {"Ti": 0.57, "Nb": 0.39}}}, "changes": {"from": "perovskite SrTiO₃, stress-free", "1000 over the mean static permittivity": {"r²SCAN+rVV10": 6.0, "PBEsol": 2.8, "LDA": 9.9, "methods_agree_on_the_sign": "yes"}, "the permittivity between fields of ±1 MV/cm along the most polarisable axis": {"r²SCAN+rVV10": -139.5, "PBEsol": -160.0, "LDA": -116.1, "methods_agree_on_the_sign": "yes"}, "the gap, in eV": {"r²SCAN+rVV10": -0.48, "PBEsol": -0.54, "LDA": -0.37, "HSE06": -0.53, "dielectric-dependent hybrid": -0.32, "methods_agree_on_the_sign": "yes"}}, "r²SCAN+rVV10_structure": {"cell_A": [[3.874, 3.874, 0.0], [3.874, -3.874, 0.0], [0.0, 0.0, -7.833]], "fractional_positions": {"Sr": "0.0000 0.0000 0.4814; 0.0000 0.0000 0.0186; 0.5000 0.5000 0.4814; 0.5000 0.5000 0.0186", "Nb": "0.0000 0.5000 0.7500", "Al": "0.0000 0.5000 0.2500", "Ti": "0.5000 0.0000 0.7500; 0.5000 0.0000 0.2500", "O": "0.0000 0.5000 0.4976; 0.0000 0.5000 0.0024; 0.2966 0.2938 0.7500; 0.5000 0.0000 0.5031; 0.2435 0.2484 0.2500; 0.5000 0.0000 0.9969; 0.2062 0.7966 0.7500; 0.2516 0.7435 0.2500; 0.7938 0.2034 0.7500; 0.7034 0.7062 0.7500; 0.7484 0.2565 0.2500; 0.7565 0.7516 0.2500"}}, "notes_on_the_results": {"doubts": ["The functionals differ more than twofold on the static permittivity along c (the most polarisable axis in PBEsol)."]}, "run_times": ["a search with the learned potential PET-MAD (20 atoms): 143 s on 16 vCPUs (AMD EPYC).", "PBEsol relaxation in VASP, 4 runs (20 atoms): 139 to 371 s each on 16 vCPUs (AMD EPYC).", "PBEsol forces on displaced atoms in VASP, 2 runs (20 atoms): 624 to 722 s each on 16 vCPUs (AMD EPYC).", "r²SCAN+rVV10 relaxation in VASP (20 atoms): 1,323 s on 16 vCPUs (AMD EPYC).", "PBEsol permittivity and Born charges by perturbation theory in VASP, 2 runs (20 atoms): 485 to 695 s each on 16 vCPUs (AMD EPYC).", "r²SCAN+rVV10 forces on displaced atoms in VASP, 2 runs (20 atoms): 598 to 719 s each on 16 vCPUs (AMD EPYC).", "r²SCAN+rVV10 relaxation under constant forces in VASP, 2 runs (20 atoms): 660 to 1,278 s each on 16 vCPUs (AMD EPYC).", "r²SCAN+rVV10 levels on a fine mesh in VASP (20 atoms): 357 s on 16 vCPUs (AMD EPYC).", "PBEsol relaxation under constant forces in VASP (20 atoms): 229 s on 16 vCPUs (AMD EPYC).", "PBEsol levels on a fine mesh in VASP, 2 runs (20 atoms): 115 to 141 s each on 16 vCPUs (AMD EPYC).", "LDA relaxation in VASP (20 atoms): 147 s on 16 vCPUs (AMD EPYC).", "LDA forces on displaced atoms in VASP (20 atoms): 482 s on 16 vCPUs (AMD EPYC).", "LDA permittivity and Born charges by perturbation theory in VASP (20 atoms): 537 s on 16 vCPUs (AMD EPYC).", "LDA relaxation under constant forces in VASP (20 atoms): 236 s on 16 vCPUs (AMD EPYC).", "LDA levels on a fine mesh in VASP (20 atoms): 133 s on 16 vCPUs (AMD EPYC).", "HSE06 single point in VASP (20 atoms): 355 s on 32 vCPUs (Intel Xeon).", "dielectric-dependent hybrid single point in VASP (20 atoms): 393 s on 32 vCPUs (AMD EPYC)."]}